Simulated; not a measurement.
{"formula": "Pb4Ga4GeS12", "space_group": "P-42_1c", "property": "relaxed structure and ground state", "method": {"name": "r²SCANh", "program": "dft", "in_general": "The crystal is relaxed with density functional theory in a plane-wave PAW code, using r²SCANh, a hybrid of r²SCAN with a tenth of exact exchange, with spin. DFT starts from a learned potential's guess (PET-MAD or PET-OMat) where that lies near the starting structure, and from the starting structure too where the guess goes far. A few collinear magnetic orders are tried wherever a moment survives, and the relaxation keeps the starting symmetry unless such an order lowers it. All this is at 0 K, for perfectly ordered crystals, without zero-point energy, spin–orbit coupling, a Hubbard U or long-range dispersion forces. Here r²SCAN relaxes each crystal first and searches its magnetic orders. r²SCANh then relaxes it again on a coarser k-mesh, and its energy is corrected to the usual mesh by the change that r²SCAN shows between the two. That leaves an error of about 2 meV per atom in an insulator, and up to 20 in a metal. Where both functionals give a crystal no moments and a gap of over 0.15 eV, and r²SCAN shows that the coarser mesh displaces its structure, that is corrected in the same way.", "caveats": ["Spin–orbit coupling, which is left out, may narrow this gap. In our tests on 186 insulators with lead, pooled over methods from PBE and r²SCAN to hybrids and G₀W₀, it took 0.3 eV off the gap in the median, and up to 1.4."]}, "structure": {"cell": {"a": 12.774, "c": 6.226}, "sites": [["Pb", "8e", 0.0069, 0.3169, 0.4031], ["Ga", "8e", 0.1483, 0.7642, 0.9584], ["Ge", "2a", 0, 0, 0], ["S", "8e", 0.0192, 0.6412, 0.9667], ["S", "8e", 0.0918, 0.0975, 0.2265], ["S", "8e", 0.1898, 0.794, 0.3096]], "relaxed_in": "r²SCANh", "starting_structure": "a measured one from the Crystallography Open Database", "before_relaxation": {"space_group": "P-42_1c", "cell": {"a": 12.673, "c": 6.128}, "sites": [["Pb", "8e", 0.0106, 0.3139, 0.4118], ["Ga", "8e", 0.1482, 0.7645, 0.9509], ["Ge", "2a", 0, 0, 0], ["S", "8e", 0.0176, 0.6401, 0.9641], ["S", "8e", 0.0933, 0.0957, 0.2388], ["S", "8e", 0.1912, 0.797, 0.3044]]}}, "values": {"volume_Å3_per_atom": 24.19, "density_g_per_cm3": 5.12, "formation_energy_eV_per_atom": -0.752, "band_gap_eV": 3.26, "least_direct_gap_eV": 3.37, "magnetic_order": "none"}, "measured": ["Measured at an unlisted temperature: a = 12.673 Å and c = 6.128 Å (Chen et al., Inorganic Chemistry, 2013; COD 4335589). The relaxed volume is 3.2% larger. In the measured cell, the relaxed fractional coordinates put every atom within 0.09 Å of its measured place."], "notes_on_the_results": {"notes": ["Relaxed Pb₄Ga₄GeS₁₂: space group P-42_1c, 42 atoms in the primitive cell, 24.19 Å³ per atom, 5.12 g/cm³", "Neighbours: Pb has 5 S at 2.79 to 3.20 Å [2 more S at 3.51 to 3.57 Å]. Ga has 4 S (1 at 2.27, 2 at 2.28 and 1 at 2.29 Å) [GaS₄ tetrahedron, angles 105 to 115°]. Ge has 4 S at 2.22 Å [GeS₄ tetrahedron, angles 101 to 114°]. S1 has 1 Ga at 2.28 Å and 3 Pb (1 at 2.79, 1 at 2.85 and 1 at 3.13 Å). S2 has 1 Ge at 2.22 Å, 1 Ga at 2.27 Å (Ge–S–Ga 106°) and 1 Pb at 3.20 Å. S3 has 2 Ga at 2.28 and 2.29 Å (110° apart) and 1 Pb at 2.94 Å. The shortest Pb–Ga distance is 3.51 Å, Ga–Ge 3.57 Å and Ga–Ga 3.75 Å.", "Formation energy: −0.752 eV per atom, from fcc Pb (space group Fm-3m), α-Ga (space group Cmce), Ge (space group Fd-3m) and orthorhombic S₈ (space group Fddd).", "Magnetism: no moments.", "r²SCAN had relaxed the crystal to 24.15 Å³ per atom.", "Band gap (r²SCANh): 3.26 eV, indirect, from M to A. The least direct gap is 3.37 eV, at A. Spin–orbit coupling, which is left out, may narrow this gap. In our tests on 186 insulators with lead, pooled over methods from PBE and r²SCAN to hybrids and G₀W₀, it took 0.3 eV off the gap in the median, and up to 1.4. On this structure r²SCAN's gap is 2.73 eV, and its least direct gap is 2.84 eV."]}, "run_times": {"this_calculation": ["The learned potential PET-MAD, first guess at the structure, which DFT may not use (42 atoms): 26 s on 4 vCPUs (AMD EPYC).", "r²SCAN single point, 3 runs (42 atoms): from 18 s (12 k-points, spin-polarised) to 21 s (54 k-points) on 16 vCPUs (AMD EPYC), summing to 59 s.", "r²SCAN single point (42 atoms, 6 k-points): 26 s on 4 vCPUs (AMD EPYC).", "r²SCAN relaxation (42 atoms, 12 k-points, 5 steps): 40 s on 16 vCPUs (AMD EPYC).", "r²SCANh relaxation (42 atoms, 6 k-points, 5 steps): 2.8 min on 32 vCPUs (AMD EPYC).", "r²SCAN single point with band energies, 3 runs (42 atoms, 12 k-points): from 15 s (bands at 9 k-points) to 48 s (bands at 25 k-points) on 16 vCPUs, summing to 1.7 min.", "r²SCANh single point with band energies (42 atoms, 6 k-points, bands at 1 k-point): 40 s on 32 vCPUs (AMD EPYC).", "Together these used 2.8 vCPU-hours."]}}